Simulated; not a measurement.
{"formula": "Sc4AuZnC2", "space_group": "P-6m2", "property": "magnetic ground state among collinear orders", "method": {"name": "r²SCAN", "program": "dft", "known_error": "On metals with no moment on V to Ni or in an f shell in our tests, it told rightly whether a magnet has a net moment or is an antiferromagnet in 4 of 7, gave moments to 7 of 18 that have no magnetic order, and made weak magnets' moments several times too large. Its competing phases and elements may have used any of our builds. Put on one zero, their energies agreed within 0.13 meV per atom in nine of ten, but about one magnetic run in fifty ended in another state."}, "notes": ["The moments are spins alone, and a site's is that within a sphere whose radius is about 0.4 of its atom's shortest bond.", "A label such as Sc1 counts that element's sites, in the structure's order.", "The values with spin–orbit coupling rest on a further run, with no atom moved and the spins started along c. All the others leave it out.", "r²SCAN can give a metal moments that are too large, or that the real one lacks, and can choose the wrong order."], "caution": "Some of these results are doubtful; see the notes after them.", "structure": {"cell": {"a": 3.358, "c": 13.878}, "sites": [["Sc", "2g", 0, 0, 0.3334], ["Sc", "2h", "1/3", "2/3", 0.1575], ["Au", "1a", 0, 0, 0], ["Zn", "1d", "1/3", "2/3", 0.5], ["C", "2i", "2/3", "1/3", 0.2459]], "relaxed_in": "r²SCAN", "starting_structure": "a calculated one from the Open Quantum Materials Database"}, "values": {"magnetic_order": "ferromagnetic", "kind_of_order_is_decided_in_this_method": true, "net_moment_μB_per_formula_unit": 0.24, "magnetisation_T": 0.021, "site_moments_μB": {"Sc1": 0.07, "Sc2": -0.08, "Au": -0.04, "Zn": 0.17}, "spin_polarisation_at_fermi_level_percent": -43, "with_spin_orbit": {"sizes_of_spin_moments_μB": {"Zn": 0.18}, "net_spin_moment_μB_per_formula_unit": 0.3}, "without_it_on_the_same_k_points": {"sizes_of_spin_moments_μB": {"Zn": 0.17}, "net_spin_moment_μB_per_formula_unit": 0.26}, "list_of_orders": [{"order": "parallel spins", "energy_meV_per_magnetic_atom": 0}, {"order": "spins opposed in none of the Zn–Zn pairs at 3.36 Å and all at 13.88 Å", "energy_meV_per_magnetic_atom": 7.7}, {"order": "spins opposed in 1/3 of the Zn–Zn pairs at 3.36 Å and none at 13.88 Å", "energy_meV_per_magnetic_atom": 19.0}, {"order": "spins opposed in 2/3 of the Zn–Zn pairs at 3.36 Å and all at 13.88 Å", "energy_meV_per_magnetic_atom": 23}]}, "ground_state": {"method": "r²SCAN", "program": "dft", "energy_above_hull_meV_per_atom": 92}, "notes_on_the_results": {"notes": ["By their coarse meshes of k-points, the list's energies can be several meV off.", "The polarisation is averaged over about 0.1 eV, and is negative since it favours the minority spin.", "This is the lowest state found from six collinear starts. The list's distances and energies, per Zn, are from rougher runs with fewer k-points, on the structure relaxed from parallel spins. With the full k-points, and relaxed only where that promised a gain, the best other state lies 10.0 meV per Zn higher. The list leaves out further states, from +38 up."]}}